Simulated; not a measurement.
{"formula": "Cu6ScO8", "space_group": "Fm-3m", "property": "relaxed structure and formation energy", "method": {"name": "r²SCAN", "program": "dft", "known_error": "On oxides and halides in our tests, it missed measured formation enthalpies by 0.07 eV per atom and volumes by 1% on average. Its competing phases and elements may have used any of our builds. Put on one zero, their energies agreed within 0.13 meV per atom in nine of ten, but about one magnetic run in fifty ended in another state."}, "notes": ["A learned potential took the relaxation's first steps, and DFT finished it. No distortion of lower symmetry was looked for, except any that an order of spins or orbitals brings, so the crystal may be unstable against one.", "The hull is built from a list of measured and predicted phases of these elements, in the same method. Most of those were relaxed by a learned potential and then loosely by DFT, which in a few left the potential's cell as it was.", "In our tests the cohesive energies of 22 transition metals missed by 0.4 eV per atom on average, and a compound carries its elements' errors in proportion.", "The formation energy is relative to fcc Cu, hcp Sc (ferromagnetic in r²SCAN, unlike the real metal; the moments lower that metal by about 40 meV per Sc atom) and O₂ molecules.", "Our list of phases has no other structure of this formula, so none was compared.", "Without a U, r²SCAN can turn an insulating oxide or halide with moments into a metal.", "r²SCAN can give a metal moments that are too large, or that the real one lacks, and can choose the wrong order."], "caution": "Some of these results are doubtful; see the notes after them.", "structure": {"cell": {"a": 9.092}, "sites": [["Cu", "24d", 0, 0.25, 0.25], ["Sc", "4a", 0, 0, 0], ["O", "32f", 0.1407, 0.1407, 0.1407]], "relaxed_in": "r²SCAN", "before_relaxation": {"source": "a calculated one, made by putting other elements into a structure from the Materials Project or the Crystallography Open Database and relaxing it with the learned potential PET-OMat", "space_group": "Fm-3m", "cell": {"a": 9.181}, "sites": [["Cu", "24d", 0, 0.25, 0.25], ["Sc", "4a", 0, 0, 0], ["O", "32f", 0.1407, 0.1407, 0.1407]]}}, "values": {"formation_energy_eV_per_atom": -1.243, "energy_above_hull_meV_per_atom": 18, "cohesive_energy_eV_per_atom": 4.58, "band_gap_eV": 0.0, "states_at_fermi_level_per_eV_per_atom": 0.1, "unenhanced_sommerfeld_coefficient_mJ_per_K2_per_mol_of_atoms": 0.24, "density_g_per_cm3": 4.9, "volume_Å3_per_atom": 12.52, "magnetic_order": "ferrimagnetic", "kind_of_order_is_decided_in_this_method": true, "net_moment_μB_per_formula_unit": 0.92, "dimensions_of_bonding": 3, "is_polar": false, "nearest_neighbours_Å": {"Cu–O": 1.9, "Sc–O": 2.22}, "neighbours": {"Cu": "4 O at 1.90 Å [CuO₄ square, angles 85 to 95°]", "Sc": "8 O at 2.22 Å [ScO₈ cube]", "O": "3 Cu at 1.90 Å and 1 Sc at 2.22 Å"}, "shortest_distances_of_other_pairs_Å": {"Cu–Cu": 3.21, "Cu–Sc": 3.21}, "lowest_mixture_of_other_formulas": [{"formula": "CuO", "space_group": "C2/c", "share_of_atoms": 0.6, "formation_energy_eV_per_atom": -0.771, "structure_is_from": "the Materials Project"}, {"formula": "Cu3O4", "space_group": "P2_1/c", "share_of_atoms": 0.233, "formation_energy_eV_per_atom": -0.668, "structure_is_by_analogy": true}, {"formula": "Sc2O3", "space_group": "Ia-3", "share_of_atoms": 0.167, "formation_energy_eV_per_atom": -3.857, "structure_is_from": "the Materials Project"}], "energy_above_that_mixture_meV_per_atom": 18}, "notes_on_the_results": {"notes": ["The states at the Fermi level are averaged over about 0.1 eV. Its bands overlap so little that this average may be what gives it most of them, so they and the Sommerfeld coefficient are only rough.", "Through its 4 O, Cu shares edges with 2 Sc, and corners with 8 Cu (Cu–O–Cu 116°). Through its 8 O, Sc shares edges with 12 Cu.", "In its magnetic order, a distortion strains the crystal by up to 0.3% and shifts atoms by up to 0.03 Å, which is averaged out in the structure that is given. Before that averaging, half of Cu has 4 O (2 at 1.90 and 2 at 1.92 Å) and half has 4 O at 1.89 Å.", "It has no gap, as the valence and conduction bands overlap, by at least 0.19 eV."]}, "run_times": {"relaxation_and_ground_state": ["r²SCAN single point, 8 runs (15 atoms): from 5 s (5×5×5 k-mesh, light settings) to 24 s (8×8×8 k-mesh, spin-polarised) on 4 vCPUs (AMD EPYC), summing to 1.9 min.", "r²SCAN single point, 9 runs (spin-polarised): from 8 s (15 atoms, 5×5×5 k-mesh, light settings) to 85 s (30 atoms, 256 k-points) on 16 vCPUs (AMD EPYC), summing to 4.2 min.", "r²SCAN relaxation, 6 runs (spin-polarised): from 7 s (15 atoms, 6×6×6 k-mesh, 4 steps) to 59 s (30 atoms, 96 k-points, 6 steps) on 16 vCPUs (AMD EPYC), summing to 2.8 min.", "r²SCAN single point (15 atoms, 5×5×5 k-mesh, spin-polarised, light settings): 63 s on 16 vCPUs (AMD EPYC).", "r²SCAN single point with band energies, 3 runs (15 atoms, 8×8×8 k-mesh, spin-polarised): from 23 s (bands at 25 k-points) to 43 s (bands at 282 k-points) on 16 vCPUs (AMD EPYC), summing to 92 s.", "Together these used 2.7 vCPU-hours."]}}